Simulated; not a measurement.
{"formula": "C8H6MoO3", "space_group": "P2_1/c", "property": "spin–orbit splittings at the band edges", "method": {"name": "r²SCAN with spin–orbit coupling", "program": "dft", "known_error": "In our tests on 11 semiconductors with no atom heavier than tellurium, r²SCAN's split-off energies were typically 5% under the measured ones (in Carrier and Wei, arXiv:cond-mat/0403409), while its gaps are usually too narrow, and its spin splittings have had only one test against measurement (Sakano et al., arXiv:1205.3005)."}, "notes": ["The bands, and so the gap, were made self-consistent with spin–orbit coupling, with no atom moved.", "The crystal has an inversion, which with time reversal keeps every level twofold, so no band's spins are split.", "Coordinates of k are in the reciprocal axes of the conventional cell.", "The remaining notes are on the crystal's structure and ground state.", "In a crystal of molecules, the gap in r²SCAN+rVV10 was typically 35 to 45% narrower than by G₀W₀ in our tests."], "structure": {"cell": {"a": 10.948, "b": 7.496, "c": 11.315, "beta": 118.12}, "sites": [["Mo", "4e", 0.2363, 0.006, 0.2329], ["H", "4e", 0.1723, 0.6071, 0.1714], ["H", "4e", 0.1967, 0.6977, 0.4842], ["H", "4e", 0.2293, 0.008, 0.3808], ["H", "4e", 0.3885, 0.6837, 0.4103], ["H", "4e", 0.4288, 0.4992, 0.609], ["H", "4e", 0.4522, 0.0736, 0.6279], ["C", "4e", 0.0509, 0.5136, 0.7189], ["C", "4e", 0.1429, 0.1951, 0.0976], ["C", "4e", 0.2546, 0.6997, 0.1891], ["C", "4e", 0.2669, 0.6962, 0.5905], ["C", "4e", 0.3114, 0.2192, 0.3432], ["C", "4e", 0.3687, 0.7592, 0.8155], ["C", "4e", 0.3898, 0.591, 0.6563], ["C", "4e", 0.4527, 0.6307, 0.7954], ["O", "4e", 0.0563, 0.0288, 0.7859], ["O", "4e", 0.0897, 0.1914, 0.5216], ["O", "4e", 0.3573, 0.1574, 0.9112]], "relaxed_in": "r²SCAN+rVV10", "starting_structure": "a measured one from the Crystallography Open Database"}, "values": {"r²SCAN_gap_without_the_coupling_eV": 3.67, "r²SCAN_gap_with_the_coupling_eV": 3.67, "valence_top_at": "near k = (0.33, 0, 0.17)", "conduction_bottom_at": "Γ", "valence_spin_splitting_meV": 0, "valence_spin_splitting_coefficient_α_eV_Å": 0, "conduction_spin_splitting_meV": 0, "conduction_spin_splitting_coefficient_α_eV_Å": 0}, "ground_state": {"method": "r²SCAN+rVV10", "program": "dft", "energy_above_hull_meV_per_atom": 342, "magnetic_order": "none"}, "notes_on_the_results": {"notes": ["Without the coupling, neither edge is a threefold level that lies clear of the other bands, so no split-off energy is given.", "The remaining notes are on the crystal's structure and ground state.", "Its volume ends 6% smaller than in the measured structure from which it began. The calculation leaves out thermal and zero-point expansion."]}, "run_times": {"this_property": ["r²SCAN single point, 2 runs (72 atoms): 15 s (18 k-points) and 25 s (48 k-points) on 16 vCPUs (Intel Xeon).", "r²SCAN single point with band energies, 2 runs (72 atoms, 18 k-points): 26 s (bands at 11 k-points) and 52 s (bands at 60 k-points) on 16 vCPUs (Intel Xeon).", "r²SCAN+SOC single point with band energies (72 atoms, 18 k-points, with a search for the band edges over many further k-points): 96 s on 16 vCPUs (Intel Xeon).", "Together these used 57 vCPU-minutes."]}}